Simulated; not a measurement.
{"formula": "Sr3SbAs2", "space_group": "P-62m", "property": "orbital make-up of the electronic states", "method": {"name": "r²SCAN+rVV10, with Löwdin's projections of the states", "program": "our DFT code", "known_error": "In our tests on 61 crystals, our DFT code and VASP agreed within 0.05 eV on a centre and 1 point on a share nine times in ten, but another choice of orbitals often changes a share by 10 to 60% of itself, and typically moves a centre by 0.1 eV, or by 0.3 for an early metal's d and 0.7 for a metal's p."}, "notes": ["Our DFT code projects the states on free atoms' orbitals, made orthogonal by Löwdin's method, and our own script averages over energy, so counts and shares are approximate.", "A shell's centre is the mean energy of the middle 80% of its filled states, over all its element's atoms, and its marks are the means around their 10% and 90% points. Its count includes its share of the bonds, so a formally empty shell has one too.", "Energies are from the valence-band top, and states are counted down to −17 eV. A shell may have gaps between its marks, so its centre is a mean and needn't be a level. Weight in a distant band can pull a mark far out, and the centre too.", "The shares of the highest filled and the lowest empty state are means over any states that are degenerate with them. Those within 0.3 eV can differ, since a flatter band nearby can outweigh that state.", "The rest of the states lies in shells that aren't named, such as most elements' outer s, or in no orbital, as between the atoms. Most metals' empty p shells aren't projected on, so their neighbours' counts and shares take in part of that weight.", "The empty d shell of Sr is projected on for the shares, and not for the counts.", "The d shell of Sr is wide enough to take in part of the neighbours' states, so its weight in the filled states can be too high.", "These states are calculated without spin–orbit coupling, which would split Sb 5p, and could mix or swap the make-up of the band edges."], "caution": "The crystal's structure or ground state is in some doubt; see the notes after the results.", "structure": {"cell": {"a": 8.464, "c": 6.338}, "sites": [["Sr", "3f", 0.33, 0, 0], ["Sr", "3g", 0.6367, 0, 0.5], ["Sb", "2e", 0, 0, 0.2763], ["As", "4h", "1/3", "2/3", 0.2057]], "relaxed_in": "r²SCAN+rVV10", "starting_structure": "a calculated one from the Open Quantum Materials Database"}, "values": {"filled_shells": {"Sb 5s": {"electrons_per_atom": 1.7, "centre_eV": -8.72, "lower_mark_eV": -10.0, "upper_mark_eV": -6.1}, "Sb 5p": {"electrons_per_atom": 4.4, "centre_eV": -1.78, "lower_mark_eV": -3.7, "upper_mark_eV": -0.6}, "As 4s": {"electrons_per_atom": 1.8, "centre_eV": -10.12, "lower_mark_eV": -11.3, "upper_mark_eV": -8.4}, "As 4p": {"electrons_per_atom": 4.4, "centre_eV": -1.99, "lower_mark_eV": -3.5, "upper_mark_eV": -0.9}}, "shares_within_0.3_eV_of_the_valence_band_top_percent": {"Sb 5p": 42, "As 4p": 33, "Sr 4d": 23, "the rest": 1}, "shares_within_0.3_eV_of_the_conduction_band_bottom_percent": {"As 4p": 47, "Sr 4d": 30, "As 4s": 14, "Sb 5p": 1, "Sb 5s": 1, "the rest": 7}, "shares_of_the_highest_filled_state_percent": {"Sb 5p": 42, "As 4p": 38, "Sr 4d": 20, "the rest": 1}, "shares_of_the_lowest_empty_state_percent": {"As 4p": 42, "Sr 4d": 30, "As 4s": 16, "Sb 5p": 1, "Sb 5s": 1, "the rest": 10}}, "ground_state": {"method": "r²SCAN+rVV10", "program": "our DFT code", "energy_above_hull_meV_per_atom": 21, "magnetic_order": "none"}, "notes_on_the_results": {"notes": ["The remaining notes are on the crystal's structure and ground state.", "In r²SCAN+rVV10, a gap as narrow as this crystal's is often half the real one, or less."]}, "run_times": {"this_property": ["Our DFT code, r²SCAN+rVV10 single point with density of states, 2 runs (12 atoms, 150 k-points, 576-point k-mesh for the density of states): 39 to 41 s each on 16 vCPUs (AMD EPYC).", "Of these, the runs added for the analysis of the shells (methods run: r²SCAN+rVV10) used 10 vCPU-minutes.", "Of these, the runs added for the analysis of the band edges (methods run: r²SCAN+rVV10) used 11 vCPU-minutes.", "A calculation may also rest on runs that weren't added for it."]}}